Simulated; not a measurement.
{"formula": "Sc4RhAg2In", "space_group": "R-3m", "property": "Bader charges", "method": {"name": "r²SCAN, with Bader's analysis of the density", "program": "our DFT code", "known_error": "In our tests on over 100 crystals, our DFT code's and VASP's mean charges of an element differed by 0.01 e in the median, and by about 0.3 e at most, in perchlorates, where our DFT code's match a calculation with all the electrons."}, "notes": ["A Bader charge is not an oxidation state: in a salt it's usually smaller, and in an alloy it also counts how the atoms share the space.", "Our own script averages the atoms' charges, and gives any maximum of the density on a bond between two like atoms of a non-metal or metalloid to those atoms.", "Electrons between the atoms, as in an electride, count as an atom's unless the density has a maximum there."], "structure": {"cell": {"a": 4.82, "c": 23.429}, "sites": [["Sc", "6c", 0, 0, 0.1142], ["Sc", "6c", 0, 0, 0.3678], ["Rh", "3a", 0, 0, 0], ["Ag", "6c", 0, 0, 0.2426], ["In", "3b", 0, 0, 0.5]], "relaxed_in": "r²SCAN", "starting_structure": "a calculated one from the Alexandria database"}, "values": {"mean_charges_e": {"Sc": 1.51, "Rh": -2.23, "Ag": -1.32, "In": -1.17}, "mean_basin_volumes_Å3": {"Sc": 11.9, "Rh": 29.5, "Ag": 25.8, "In": 28.7}}, "ground_state": {"method": "r²SCAN", "program": "our DFT code", "energy_above_hull_meV_per_atom": 17, "magnetic_order": "none"}, "run_times": {"this_property": ["Our DFT code, r²SCAN single point with Bader charges (8 atoms, 700 k-points): 25 s on 4 vCPUs (AMD EPYC)."]}}